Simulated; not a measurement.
{"formula": "HfRh4Ga3", "space_group": "P4/mmm", "property": "electric field gradients and quadrupole couplings", "method": {"name": "r²SCAN", "program": "dft", "known_error": "In our tests on 74 crystals, 83 quadrupole couplings of various elements lay typically 10% from the measured ones, and within 25% four times in five, though small ones can be far off."}, "notes": ["The gradients are for atoms at rest. Vzz is the tensor's principal value of largest size. A coupling is the size of eQVzz/h, for the isotope's tabulated quadrupole moment Q (Stone, IAEA, INDC(NDS)-0833, 2021). A site's number counts its element's sites in the structure's order.", "Spin–orbit coupling is left out, which can move the gradients at and beside Hf. In our tests it moved some heavy elements' by next to nothing, and Bi's in Bi₂Se₃ by over half."], "caution": "Some of these results are doubtful; see the notes after them.", "structure": {"cell": {"a": 4.189, "c": 6.569}, "sites": [["Hf", "1a", 0, 0, 0], ["Rh", "4i", 0, 0.5, 0.2644], ["Ga", "1b", 0, 0, 0.5], ["Ga", "1c", 0.5, 0.5, 0], ["Ga", "1d", 0.5, 0.5, 0.5]], "relaxed_in": "r²SCAN", "starting_structure": "a calculated one from the Alexandria database"}, "values": {"sites": {"Hf": {"Vzz_1e21_V_per_m2": -3.5, "asymmetry": 0.0, "isotope": "177Hf", "quadrupole_coupling_size_MHz": 285, "highest_NQR_line_MHz": 61.1}, "Rh": {"Vzz_1e21_V_per_m2": -2.24, "asymmetry": 0.28}, "Ga1": {"Vzz_1e21_V_per_m2": -3.5, "asymmetry": 0.0, "Vzz_axis": "along c", "isotope": "69Ga", "quadrupole_coupling_size_MHz": 14.5, "highest_NQR_line_MHz": 7.23}, "Ga2": {"Vzz_1e21_V_per_m2": 1.82, "asymmetry": 0.0, "Vzz_axis": "along c", "isotope": "69Ga", "quadrupole_coupling_size_MHz": 7.54, "highest_NQR_line_MHz": 3.77}, "Ga3": {"Vzz_1e21_V_per_m2": -1.12, "asymmetry": 0.0, "Vzz_axis": "along c", "isotope": "69Ga", "quadrupole_coupling_size_MHz": 4.64, "highest_NQR_line_MHz": 2.32}}}, "ground_state": {"method": "r²SCAN", "program": "dft", "energy_above_hull_meV_per_atom": 2, "magnetic_order": "none"}, "notes_on_the_results": {"notes": ["By Löwdin's projections, Ga1's p orbital along the axis of Vzz holds 0.85 electrons, and the two across it 0.71 each on average; Ga2's p orbital along the axis of Vzz holds 0.73 electrons, and the two across it 0.81 each on average; Ga3's p orbital along the axis of Vzz holds 0.75 electrons, and the two across it 0.73 each on average. These counts move charge from anions to cations, so they compare only between sites with like neighbours, and to about 0.03 electron. In our tests an imbalance of under 0.2 electron followed the gradient poorly.", "At Hf and Rh, a coarser mesh of k-points may change the gradient by up to a quarter, or by 0.04 × 10²¹ V/m² where it is small."]}, "run_times": {"this_property": ["r²SCAN single point with electric field gradients (8 atoms, 3,528 k-points): 16 s on 16 vCPUs (AMD EPYC).", "r²SCAN single point with electric field gradients (8 atoms, 1,620 k-points): 32 s on 4 vCPUs (AMD EPYC).", "r²SCAN single point (8 atoms, 720 k-points): 23 s on 4 vCPUs (AMD EPYC).", "Together these used 7.9 vCPU-minutes."]}}